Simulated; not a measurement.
{"material": "Nb(110) on KCl(001) (rock salt structure)", "family": "metal films on oxides and halides", "design": {"metal": "Nb(110)", "substrate": "KCl(001)"}, "interface": "Nb(110) on KCl(001) (rock salt structure)", "metal_structure": "bcc", "model": "A clean film on a clean face, at 0 K. It is strained to a common cell with at least six of its atoms to a layer, and never to a smaller one or a multiple of that, even where the two lattices match, so it usually meets the face at many different sites. The work of adhesion is the work to part them, or twice the metal's surface energy if that is less. The contact angle follows from it by the Young–Dupré equation.", "method": "r²SCAN+rVV10 with PAW at 450 eV, in the DFT code. The learned potential PET-MAD searched for the face's reconstruction and the film's placing, and DFT relaxed the lowest that it found, with the ceramic's lower half held and the film's outer layers rigid. There is no dipole correction. Each material's crystal and surface energy, and an insulator's band edges, were calculated once beforehand, and aren't among this design's timed runs.", "check_against_measurements": {"summary": "The work of adhesion was compared with published wetting, mostly read at second hand (Harding 1970, Ogino 1973, Li 1992, Gladkikh 2015, and others). Nearly all is of liquid drops, whose works were divided by 0.78, the median ratio of the liquids' measured tensions to the calculated surface energies. On 46 pairs, changes were 0.73 J/m² off, against 0.84 for predicting none, but changes of substrate alone were no better than predicting none, and Fe, Co and Ni on silica came out about 1 J/m² too low. So the least change is supported only for a change of metal. A single contact angle, fitted to all pairs, does better, at 0.60. Pairs that reacted in the laboratory were left out, though some are allowed here, such as Ti on MgO. The angle was not scored, and the height and the barrier are unchecked. Three pairs that were found later, on Y₂O₃ and BaTiO₃, were missed by 0.4 to 0.6 J/m², and leave those figures nearly as they are. Only 16 of the listed crystals were compared, so the rest are unchecked, as are films of Sb, Bi and compounds.", "properties": {"work of adhesion": {"bar": "missed, with an error in a change of 0.73 J/m² where at most 0.45 was allowed, and 73% of signs right where 80% were needed", "least_change_taken_as_resolved": "0.8 J/m²"}}, "failed": {"a work of adhesion's change between two substrates": "an error in a change of 0.68 J/m², against a bar of 0.45 and 0.60 for predicting no change"}}, "work_of_adhesion_J_per_m2": 0.37, "work_to_part_J_per_m2": 0.37, "work_to_part_before_sides_relax_J_per_m2": 0.54, "work_to_part_by_PET_MAD_J_per_m2": 0.04, "given_back_as_sides_relax_J_per_m2": {"film": 0.1, "ceramic": 0.07}, "contact_angle_degrees": 148, "metal_surface_energy_J_per_m2": 2.48, "ceramic_surface_energy_mean_of_both_faces_J_per_m2": 0.21, "first_layer_above_highest_ceramic_atom_angstrom": 2.91, "first_layer_to_nearest_ceramic_atom": {"Nb–K": {"least_angstrom": 3.53, "mean_angstrom": 3.82, "film_atoms": 15, "film_atoms_near_the_least": 7, "near_means_within_angstrom": 0.35}, "Nb–Cl": {"least_angstrom": 2.83, "mean_angstrom": 3.63, "film_atoms": 15, "film_atoms_near_the_least": 4, "near_means_within_angstrom": 0.35}}, "in_the_top_angstrom_of_a_cell_of_the_bare_face": "1 Cl and 1 K", "area_angstrom2": 116.6, "film_principal_strains": [0.0363, -0.023], "angle_as_laid_between_film_shortest_in_plane_bond_and_face_shortest_repeat_degrees": 18.4, "k_mesh": [3, 2, 1], "electron_barrier_with_HSE06_edges_eV": 1.88, "ceramic_HSE06_gap_on_its_mesh_eV": 6.6, "barrier_range_over_the_middle_atoms_eV": 0.46, "barrier_definition": "The bulk's HSE06 conduction edge, lined up on the electrostatic potential at the slab's middle atoms, less the slab's r²SCAN+rVV10 Fermi level. The range is the span of those atoms' line-ups. That span is between single sites of a thin, relaxed slab, and isn't the mean's error. In 173 test designs the innermost atoms alone moved the mean by at most about 0.25 eV.", "bulk_HSE06_and_r2SCAN_edges_seconds_on_16_CPUs": 6, "structure_relaxed_by_PET_MAD": {"cell_angstrom": [[-8.818, 0.0, 0.0], [-4.409, -13.227, 0.0], [0.0, 0.0, 27.599]], "elements": ["K", "K", "K", "K", "K", "K", "Cl", "Cl", "Cl", "Cl", "Cl", "Cl", "K", "K", "K", "K", "K", "K", "Cl", "Cl", "Cl", "Cl", "Cl", "Cl", "K", "K", "K", "K", "K", "K", "Cl", "Cl", "Cl", "Cl", "Cl", "Cl", "Nb", "Nb", "Nb", "Nb", "Nb", "Nb", "Nb", "Nb", "Nb", "Nb", "Nb", "Nb", "Nb", "Nb", "Nb", "Nb", "Nb", "Nb", "Nb", "Nb", "Nb", "Nb", "Nb", "Nb", "Nb", "Nb", "Nb", "Nb", "Nb", "Nb", "Nb", "Nb", "Nb", "Nb", "Nb", "Nb", "Nb", "Nb", "Nb", "Nb", "Nb", "Nb", "Nb", "Nb", "Nb", "Nb", "Nb", "Nb", "Nb", "Nb", "Nb", "Nb", "Nb", "Nb", "Nb", "Nb", "Nb", "Nb", "Nb", "Nb"], "positions_angstrom": [[-6.612, -6.613, 5.518], [-6.612, -2.204, 5.518], [-11.021, -6.613, 5.518], [-2.203, -2.204, 5.518], [-6.612, -11.022, 5.518], [-11.021, -11.022, 5.518], [-8.818, -8.818, 5.5], [-8.818, -4.409, 5.5], [-4.409, -8.818, 5.5], [-4.409, -4.409, 5.5], [-4.409, 0.0, 5.5], [-8.818, 0.0, 5.5], [-8.818, -8.818, 8.635], [-8.818, -4.409, 8.635], [-4.409, -8.818, 8.635], [-4.409, -4.409, 8.635], [-4.409, 0.0, 8.635], [0.0, 0.0, 8.635], [-6.613, -6.613, 8.635], [-6.613, -2.204, 8.635], [-2.204, -6.613, 8.635], [-2.204, -2.204, 8.635], [-6.613, -11.022, 8.635], [-11.022, -11.022, 8.635], [-6.677, -6.68, 11.751], [-6.721, -2.12, 11.733], [-2.114, -6.615, 11.753], [-2.267, -2.342, 11.762], [-6.569, -10.949, 11.765], [-10.928, -11.156, 11.73], [-8.818, -8.901, 11.635], [-8.805, -4.379, 11.658], [-4.179, -8.926, 12.119], [-4.655, -4.346, 12.11], [-8.668, -13.2, 12.044], [-13.398, -13.309, 12.049], [-11.495, -11.849, 15.233], [-13.722, -13.661, 14.826], [-16.116, -15.38, 15.282], [-10.081, -7.541, 15.257], [-12.461, -9.257, 14.865], [-14.786, -11.126, 15.29], [-17.172, -12.843, 14.833], [-10.592, -14.654, 15.242], [-12.907, -16.292, 15.132], [-10.872, -4.904, 15.27], [-13.261, -6.64, 15.198], [-15.648, -8.35, 15.269], [-9.193, -10.221, 15.151], [-14.042, -4.018, 14.868], [-7.621, -5.722, 15.238], [-9.865, -12.379, 17.4], [-12.207, -14.136, 17.396], [-14.518, -15.86, 17.401], [-8.403, -7.974, 17.427], [-10.773, -9.744, 17.398], [-13.106, -11.498, 17.385], [-15.445, -13.257, 17.366], [-17.784, -15.016, 17.387], [-6.896, -3.542, 17.398], [-9.264, -5.307, 17.428], [-11.647, -7.102, 17.418], [-14.0, -8.851, 17.391], [-16.373, -10.652, 17.402], [-12.489, -4.432, 17.392], [-14.842, -6.182, 17.418], [-11.474, -11.936, 19.769], [-13.826, -13.7, 19.769], [-16.177, -15.463, 19.769], [-10.005, -7.527, 19.769], [-12.356, -9.291, 19.769], [-14.708, -11.054, 19.769], [-17.059, -12.818, 19.769], [-10.593, -14.581, 19.769], [-12.944, -16.345, 19.769], [-10.887, -4.882, 19.769], [-13.238, -6.645, 19.769], [-15.59, -8.409, 19.769], [-9.123, -10.172, 19.769], [-14.12, -4.0, 19.769], [-7.654, -5.764, 19.769], [-9.858, -12.377, 22.099], [-12.209, -14.14, 22.099], [-14.561, -15.904, 22.099], [-8.388, -7.968, 22.099], [-10.74, -9.732, 22.099], [-13.091, -11.495, 22.099], [-15.443, -13.259, 22.099], [-17.794, -15.022, 22.099], [-6.919, -3.559, 22.099], [-9.27, -5.322, 22.099], [-11.622, -7.086, 22.099], [-13.973, -8.85, 22.099], [-16.324, -10.613, 22.099], [-12.503, -4.441, 22.099], [-14.855, -6.204, 22.099]]}, "structure_relaxed_by_DFT": {"cell_angstrom": [[-8.818, 0.0, 0.0], [-4.409, -13.227, 0.0], [0.0, 0.0, 27.599]], "elements": ["K", "K", "K", "K", "K", "K", "Cl", "Cl", "Cl", "Cl", "Cl", "Cl", "K", "K", "K", "K", "K", "K", "Cl", "Cl", "Cl", "Cl", "Cl", "Cl", "K", "K", "K", "K", "K", "K", "Cl", "Cl", "Cl", "Cl", "Cl", "Cl", "Nb", "Nb", "Nb", "Nb", "Nb", "Nb", "Nb", "Nb", "Nb", "Nb", "Nb", "Nb", "Nb", "Nb", "Nb", "Nb", "Nb", "Nb", "Nb", "Nb", "Nb", "Nb", "Nb", "Nb", "Nb", "Nb", "Nb", "Nb", "Nb", "Nb", "Nb", "Nb", "Nb", "Nb", "Nb", "Nb", "Nb", "Nb", "Nb", "Nb", "Nb", "Nb", "Nb", "Nb", "Nb", "Nb", "Nb", "Nb", "Nb", "Nb", "Nb", "Nb", "Nb", "Nb", "Nb", "Nb", "Nb", "Nb", "Nb", "Nb"], "positions_angstrom": [[-6.612, -6.613, 5.518], [-6.612, -2.204, 5.518], [-11.021, -6.613, 5.518], [-2.203, -2.204, 5.518], [-6.612, -11.022, 5.518], [-11.021, -11.022, 5.518], [-8.818, -8.818, 5.5], [-8.818, -4.409, 5.5], [-4.409, -8.818, 5.5], [-4.409, -4.409, 5.5], [-4.409, 0.0, 5.5], [-8.818, 0.0, 5.5], [-8.818, -8.818, 8.635], [-8.818, -4.409, 8.635], [-4.409, -8.818, 8.635], [-4.409, -4.409, 8.635], [-4.409, 0.0, 8.635], [0.0, 0.0, 8.635], [-6.613, -6.613, 8.635], [-6.613, -2.204, 8.635], [-2.204, -6.613, 8.635], [-2.204, -2.204, 8.635], [-6.613, -11.022, 8.635], [-11.022, -11.022, 8.635], [-6.714, -6.655, 11.757], [-6.688, -2.164, 11.765], [-2.112, -6.59, 11.764], [-2.242, -2.301, 11.773], [-6.585, -10.949, 11.776], [-10.944, -11.082, 11.763], [-8.83, -8.886, 11.609], [-8.807, -4.356, 11.625], [-4.218, -8.848, 12.221], [-4.605, -4.408, 12.214], [-8.704, -13.207, 12.135], [-13.347, -13.275, 12.145], [-11.491, -11.854, 15.234], [-13.791, -13.692, 14.938], [-16.147, -15.408, 15.245], [-10.033, -7.518, 15.207], [-12.402, -9.249, 14.946], [-14.751, -11.099, 15.247], [-17.106, -12.817, 14.933], [-10.594, -14.659, 15.24], [-12.92, -16.368, 15.134], [-10.863, -4.895, 15.234], [-13.241, -6.642, 15.128], [-15.624, -8.386, 15.235], [-9.168, -10.152, 15.15], [-14.079, -4.034, 14.946], [-7.626, -5.761, 15.205], [-9.861, -12.38, 17.355], [-12.216, -14.133, 17.354], [-14.53, -15.877, 17.368], [-8.393, -7.972, 17.387], [-10.759, -9.726, 17.361], [-13.097, -11.49, 17.366], [-15.447, -13.255, 17.322], [-17.797, -15.02, 17.365], [-6.908, -3.56, 17.36], [-9.27, -5.309, 17.386], [-11.651, -7.097, 17.364], [-13.987, -8.851, 17.336], [-16.363, -10.633, 17.371], [-12.495, -4.43, 17.336], [-14.83, -6.184, 17.365], [-11.477, -11.932, 19.691], [-13.828, -13.695, 19.691], [-16.18, -15.459, 19.691], [-10.007, -7.523, 19.691], [-12.359, -9.286, 19.691], [-14.71, -11.05, 19.691], [-17.062, -12.814, 19.691], [-10.595, -14.577, 19.691], [-12.947, -16.341, 19.691], [-10.889, -4.878, 19.691], [-13.24, -6.641, 19.691], [-15.592, -8.405, 19.691], [-9.126, -10.168, 19.691], [-14.122, -3.996, 19.691], [-7.656, -5.759, 19.691], [-9.86, -12.373, 22.021], [-12.212, -14.136, 22.021], [-14.563, -15.9, 22.021], [-8.391, -7.964, 22.021], [-10.742, -9.727, 22.021], [-13.094, -11.491, 22.021], [-15.445, -13.254, 22.021], [-17.796, -15.018, 22.021], [-6.921, -3.555, 22.021], [-9.272, -5.318, 22.021], [-11.624, -7.082, 22.021], [-13.975, -8.846, 22.021], [-16.327, -10.609, 22.021], [-12.506, -4.437, 22.021], [-14.857, -6.2, 22.021]]}, "notes_on_the_results": {"warnings": ["The ceramic's top, from which the height is taken, is at its highest Cl, and 0.45 Å above the bare face's. Of the atoms in its outer 1 Å, 4 of 6 Cl have risen by 0.36 to 0.45 Å and 2 of 6 Cl have sunk by 0.15 to 0.16 Å. The rest have kept their heights within 0.1 Å."]}, "run_times": ["search of a film's placings with PET-MAD (96 atoms): 81 s on 16 vCPUs (AMD EPYC).", "r²SCAN+rVV10 relaxation of a slab, 5 runs (36 to 96 atoms): 33 to 329 s each on 16 vCPUs (AMD EPYC, Intel Xeon).", "r²SCAN+rVV10 levels of a slab (96 atoms): 78 s on 16 vCPUs (AMD EPYC)."]}